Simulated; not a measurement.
{"formula": "RbVO2(IO3)2", "space_group": "P-1", "property": "spin–orbit splittings at the band edges", "method": {"name": "r²SCAN with spin–orbit coupling", "program": "dft", "known_error": "In our tests on 11 semiconductors with no atom heavier than tellurium, r²SCAN's split-off energies were typically 5% under the measured ones (in Carrier and Wei, arXiv:cond-mat/0403409), while its gaps are usually too narrow, and its spin splittings have had only one test against measurement (Sakano et al., arXiv:1205.3005)."}, "notes": ["The bands, and so the gap, were made self-consistent with spin–orbit coupling, with no atom moved.", "The crystal has an inversion, which with time reversal keeps every level twofold, so no band's spins are split.", "Coordinates of k are in the reciprocal axes of the conventional cell.", "The remaining notes are on the crystal's structure and ground state.", "In a chromate or an alkali metal's vanadate, the gap in r²SCAN can be too wide, as four were by 15 to 23% in our tests."], "values": {"r²SCAN_gap_without_the_coupling_eV": 3.1, "r²SCAN_gap_with_the_coupling_eV": 3.09, "valence_top_at": "near k = (0.25, −0.17, 0.25)", "conduction_bottom_at": "zone-boundary point k = (0, 0.5, 0.5)", "valence_spin_splitting_meV": 0, "valence_spin_splitting_coefficient_α_eV_Å": 0, "conduction_spin_splitting_meV": 0, "conduction_spin_splitting_coefficient_α_eV_Å": 0}, "structure": {"cell": {"a": 5.257, "b": 8.072, "c": 9.783, "alpha": 71.81, "beta": 91.01, "gamma": 88.88}, "sites": [["Rb", "2i", 0.2375, 0.3059, 0.4163], ["V", "2i", 0.2641, 0.8658, 0.8025], ["I", "2i", 0.1781, 0.3523, 0.9413], ["I", "2i", 0.2439, 0.8685, 0.2673], ["O", "2i", 0.0131, 0.0289, 0.6595], ["O", "2i", 0.0688, 0.1745, 0.1006], ["O", "2i", 0.1279, 0.5369, 0.1133], ["O", "2i", 0.1774, 0.2353, 0.8097], ["O", "2i", 0.2782, 0.6718, 0.4137], ["O", "2i", 0.304, 0.684, 0.7661], ["O", "2i", 0.424, 0.85, 0.9509], ["O", "2i", 0.5016, 0.0103, 0.671]], "relaxed_in": "r²SCAN", "starting_structure": "a measured one from the Crystallography Open Database"}, "ground_state": {"method": "r²SCAN", "program": "dft", "energy_above_hull_meV_per_atom": 0, "magnetic_order": "none"}, "notes_on_the_results": {"notes": ["Without the coupling, the conduction edge at the zone-boundary point k = (0, 0.5, 0.5) has three levels within 299 meV. With it, the second pair of levels there lies 193 meV higher than the first, and the third 296 meV higher. The closest fit to one threefold level has a split-off energy of under 1 meV. That doesn't count as a value, since unrelated levels can fit so small an energy by chance.", "Without the coupling, the valence edge isn't a threefold level that lies clear of the other bands, so it gets no split-off energy."]}, "run_times": {"this_property": ["r²SCAN+SOC single point with band energies (24 atoms, 30 k-points, with a search for the band edges over many further k-points): 34 s on 16 vCPUs (AMD EPYC)."]}}